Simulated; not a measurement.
{"formula": "Na2NbPN4", "space_group": "I-4", "property": "relaxed structure and formation energy", "method": {"name": "r²SCAN", "program": "dft", "known_error": "On compounds other than oxides and halides in our tests, it missed measured formation enthalpies by 0.06 eV per atom and volumes by 1.6% on average. Its competing phases and elements may have used any of our builds. Put on one zero, their energies agreed within 0.13 meV per atom in nine of ten, but about one magnetic run in fifty ended in another state."}, "notes": ["A learned potential took the relaxation's first steps, and DFT finished it. No distortion of lower symmetry was looked for, except any that an order of spins or orbitals brings, so the crystal may be unstable against one.", "The hull is built from a list of measured and predicted phases of these elements, in the same method. Most of those were relaxed by a learned potential and then loosely by DFT, which in a few left the potential's cell as it was.", "In our tests the cohesive energies of 22 transition metals missed by 0.4 eV per atom on average, and a compound carries its elements' errors in proportion.", "A label such as Na1 counts that element's sites, in the structure's order.", "The formation energy is relative to bcc Na, bcc Nb, black P (measured enthalpies usually start from red P or else from white P, which lies higher) and N₂ molecules.", "Our list of phases has no other structure of this formula, so none was compared.", "The gap in r²SCAN is typically 20 to 30% too narrow, by our tests."], "structure": {"cell": {"a": 5.195, "c": 8.006}, "sites": [["Na", "2a", 0, 0, 0], ["Na", "2c", 0, 0.5, 0.25], ["Nb", "2b", 0, 0, 0.5], ["P", "2d", 0, 0.5, 0.75], ["N", "8g", 0.136, 0.2767, 0.6343]], "relaxed_in": "r²SCAN", "before_relaxation": {"source": "a calculated one from the Alexandria database", "space_group": "I-4", "cell": {"a": 5.236, "c": 8.143}, "sites": [["Na", "2a", 0, 0, 0], ["Na", "2c", 0, 0.5, 0.25], ["Nb", "2b", 0, 0, 0.5], ["P", "2d", 0, 0.5, 0.75], ["N", "8g", 0.1343, 0.2772, 0.6348]]}}, "values": {"formation_energy_eV_per_atom": -0.864, "energy_above_hull_meV_per_atom": 37, "cohesive_energy_eV_per_atom": 4.75, "band_gap_eV": 2.78, "gap_is_direct": false, "least_direct_gap_eV": 3.17, "density_g_per_cm3": 3.47, "volume_Å3_per_atom": 13.5, "magnetic_order": "none", "dimensions_of_bonding": 3, "is_polar": false, "nearest_neighbours_Å": {"P–N": 1.64, "Nb–N": 1.93, "Na–N": 2.47}, "neighbours": {"Na1": "4 N at 2.47 Å [NaN₄, with angles of 101 and 128°]", "Na2": "4 N at 2.55 Å [NaN₄, with angles of 98 and 137°]", "Nb": "4 N at 1.93 Å [NbN₄ tetrahedron]", "P": "4 N at 1.64 Å", "N": "1 P at 1.64 Å, 1 Nb at 1.93 Å (P–N–Nb 133°) and 2 Na at 2.47 and 2.55 Å"}, "shortest_distances_of_other_pairs_Å": {"Na–Na": 3.28, "Na–Nb": 3.28}, "lowest_mixture_of_other_formulas": [{"formula": "NaNbN2", "space_group": "P2/c", "share_of_atoms": 0.5, "formation_energy_eV_per_atom": -0.998, "structure_is_from": "our own calculations"}, {"formula": "NaPN2", "space_group": "I-42d", "share_of_atoms": 0.5, "formation_energy_eV_per_atom": -0.804, "structure_is_from": "the Materials Project"}], "energy_above_that_mixture_meV_per_atom": 37}, "notes_on_the_results": {"notes": ["Through its 4 N, each Na shares corners with 4 Na (Na–N–Na 82°), 4 Nb and 4 P. Through its 4 N, Nb shares corners with 8 Na and 4 P. Through its 4 N, P shares corners with 8 Na and 4 Nb.", "No moments survive from a start with parallel spins.", "The band gap is indirect, from a point near k = (0.06, 0.57, 0) to the zone-boundary point k = (0, 0, 1). The least direct gap lies at a point near k = (0.15, 0.07, 1). Here k is in the reciprocal axes of the conventional cell."]}, "run_times": {"relaxation_and_ground_state": ["The learned potential PET-MAD, first guess at the structure, which DFT may not use (8 atoms): 12 s on 4 vCPUs (AMD EPYC).", "r²SCAN single point, 2 runs (8 atoms): 10 s (5×5×5 k-mesh, spin-polarised) and 11 s (7×7×7 k-mesh) on 4 vCPUs (Intel Xeon).", "r²SCAN relaxation (8 atoms, 5×5×5 k-mesh, 5 steps): 14 s on 4 vCPUs (Intel Xeon).", "r²SCAN single point with band energies, 3 runs (8 atoms, 72 k-points): from 6 s (bands at 30 k-points) to 23 s (bands at 80 k-points) on 4 vCPUs (Intel Xeon), summing to 37 s.", "Together these used 5.6 vCPU-minutes."]}}